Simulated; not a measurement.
{"formula": "Sc2UO6", "space_group": "P4_2/mnm", "property": "effective masses", "method": {"name": "r²SCAN without spin–orbit coupling or phonons, as the bare bands' conductivity masses, averaged over each edge's carriers at 300 K", "program": "The DFT code and BoltzTraP2 26.3.1"}, "notes": ["A carrier's mass is the harmonic mean over directions.", "The distance to the next band is the least at one k-point, among the states within 0.1 eV of the edge.", "A density-of-states mass gives the effective density of states at 300 K, and can lie under the conductivity mass where a band isn't parabolic.", "Values are capped at 50 mₑ. A heavier mass is only rough, and the interpolation's noise can make it far too light.", "In reality an actinide's 5f bands are much changed by spin–orbit coupling and by correlation, which are left out, so the figures for any edge that is made of them are only a rough guide.", "Coordinates of k are in the reciprocal axes of the conventional cell.", "The remaining notes are on the crystal's structure and ground state.", "Where empty 5f levels set the gap, that in r²SCAN can be far narrower than a hybrid functional's, and we haven't tested it against measurement.", "With spin–orbit coupling a gap in r²SCAN is usually too narrow, so it needn't be nearer the real one than the gap without."], "caution": "Some of these results are doubtful; see the notes after them.", "structure": {"cell": {"a": 4.857, "c": 9.815}, "sites": [["Sc", "4e", 0, 0, 0.3348], ["U", "2a", 0, 0, 0], ["O", "4f", 0.3048, 0.3048, 0], ["O", "8j", 0.3092, 0.3092, 0.3356]], "relaxed_in": "r²SCAN", "starting_structure": "a calculated one from the Alexandria database"}, "values": {"electron_mass_mₑ": 37, "electron_masses_by_direction_mₑ": {"in the ab plane": 25, "along c": "over 50"}, "electron_density_of_states_mass_mₑ": 26, "effective_density_of_conduction_states_at_300_K_per_cm3": 3.3e+21, "conduction_bottom_at": "M", "distance_to_the_next_conduction_band_eV": 0.0, "hole_mass_mₑ": 2.1, "hole_masses_by_direction_mₑ": {"in the ab plane": 2.9, "along c": 1.3}, "hole_density_of_states_mass_mₑ": 4.5, "effective_density_of_valence_states_at_300_K_per_cm3": 2.4e+20, "valence_top_at": "near k = (0.09, 0.09, 0)", "distance_to_the_next_valence_band_eV": 0.12}, "ground_state": {"method": "r²SCAN", "program": "dft", "energy_above_hull_meV_per_atom": 0, "magnetic_order": "none"}, "notes_on_the_results": {"notes": ["Electrons, whose edge lies at M: 24.9 mₑ in the ab plane and 2600 along c, with a harmonic mean of 37.2. Their density-of-states mass, with all bands and valleys, is 26.0 mₑ. Two bands meet at the edge, to within 5 meV.", "HSE06 puts the valence top at Γ, so the holes' masses may differ from these."], "on_the_method": {"known_error": "We have no test on bands as narrow as its electrons', whose masses depend strongly on the functional, and whose real carriers often hop as small polarons."}}, "run_times": {"this_property": ["r²SCAN single point with band energies, 2 runs (18 atoms, 75 k-points): 11 s (bands at 2 k-points) and 18 s (bands at 32 k-points) on 4 vCPUs (AMD EPYC).", "r²SCAN single point with band energies, 4 runs (18 atoms, 75 k-points): from 9 s (bands at 253 k-points) to 15 s (bands at 320 k-points) on 16 vCPUs, summing to 46 s.", "BoltzTraP2, band interpolation and Boltzmann transport (18 atoms, 8 bands, 427 irreducible k-points): 8 s on 4 vCPUs (AMD EPYC).", "Together these used 15 vCPU-minutes."]}}